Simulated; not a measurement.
{"formula": "Co3MnO8", "space_group": "R-3m", "property": "altermagnetism and spin splitting", "method": {"name": "r²SCAN+U+rVV10 (U = 2.3 eV on Co and 1.7 eV on Mn)", "program": "dft", "known_error": "Its classing of a given order agreed with a second analysis for all 137 antiferromagnets in our tests, so it is as sure as the calculated order and structure."}, "notes": ["These values belong to the calculated collinear order, which may well not be the real one, and another order would have others.", "The remaining notes are on the crystal's structure and ground state.", "In our tests on oxides, the gap in r²SCAN with a U missed measured ones by 0.5 eV on average, and was about as often too wide as too narrow.", "r²SCAN+U+rVV10 can choose the wrong magnetic order, or give one to a crystal that really has none."], "structure": {"cell": {"a": 5.641, "c": 13.144}, "sites": [["Co", "9d", 0.5, 0, 0.5], ["Mn", "3b", 0, 0, 0.5], ["O", "6c", 0, 0, 0.2374], ["O", "18h", 0.1648, 0.8352, 0.0955]], "relaxed_in": "r²SCAN+U+rVV10 (U = 2.3 eV on Co and 1.7 eV on Mn)", "starting_structure": "a calculated one from the Alexandria database"}, "values": {"is_altermagnet": false, "largest_spin_moment_within_a_sphere_μB": 2.64}, "ground_state": {"method": "r²SCAN+U+rVV10", "program": "dft", "energy_above_hull_meV_per_atom": 175, "magnetic_order": "antiferromagnetic"}, "notes_on_the_results": {"notes": ["In the calculated order, spins are opposed in 2/3 of the Co–Co pairs at 2.82 Å and in 1/3 of the Co–Mn pairs at 2.82 Å. The real crystal's pattern can be another.", "It isn't an altermagnet, since a translation takes one spin's atoms to the other's, which makes the two spins' bands the same at every k-point. None of the orders that were searched is one.", "The remaining notes are on the crystal's structure and ground state.", "Another structure of this formula, one from the Materials Project in space group P6_3mc, lies 17 meV per atom below the crystal."]}}